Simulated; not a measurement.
{"fragment": "TaI", "formula": "TaI", "covered_by": "C*, 13 in the cell, or 9.3 a nm²", "face": "Al₃Ta(110)", "about": "Part of a network of reactions for the thermal atomic layer deposition of Al3Ta on itself. The slab was cut from the crystal at rev-vdW-DF2's lattice (a = 3.846, c = 8.550 Å), and is 8.1 Å thick, with its lowest 57% of atoms held and Al outermost. In rev-vdW-DF2 it had the lowest surface energy of 23 endings of 9 low-index faces that aren't polar, each in its smallest cell, at chemical potentials midway between those of the film's equilibria with its two neighbouring solids. In rev-vdW-DF2's tests of this slab with Cl, CO and an adatom, a finer k-mesh than the energies' moved an energy of adsorption by up to 0.01 eV (0.7%), a wider cell (where the site was the same) by 0.01 eV (0.6%), and more held layers by 0.04 eV (2.3%), where the percentages are of those energies' mean size.", "method": "Plane-wave PAW DFT in our DFT code. rev-vdW-DF2 made the structures and vibrations, from starts that learned potentials proposed, and r²SCAN+rVV10, optB88-vdW and RPBE are single points on those structures. optB88-vdW is close kin to rev-vdW-DF2, so their agreement shows little. RPBE has no dispersion, so it binds large fragments too weakly, to the slab and to each other. A star marks what is adsorbed. Energies are electronic, with no zero-point energy unless they say so. PET-MAD ran with D3 dispersion. The slab is Al66Ta18, with its lowest 48 atoms held, in a cell of 1.40 nm² by 25 Å, with a dipole correction. Its k-mesh is 2×2 shifted for structures and 3×3 for energies, which are extrapolated from a Gaussian smearing of 0.2 eV. Each energy had a search for lower electronic states. rev-vdW-DF2's also tested for a magnet, and the other methods have spin only where it found one. In a bond or a structure the slab's atoms are marked (s) and the layer's (l), and z is from the slab's highest atom under the layer alone. Atoms count as bonded within 1.22 times the sum of their covalent radii plus 0.1 Å, and hollows of different stacking aren't told apart. Wavenumbers are with the slab held still, so by the reduced mass the stretch of a bond to one of its atoms is too low, by up to about half where that atom is much the lighter. The layer is held still too, so the stretch of a heavy atom's bond to one of its light atoms can be several times too low. The layer's copies are spectators, and whatever the equation names is added to them. Every structure has that same count, which stay whole on the slab but are arranged anew, and its energy is taken against the layer alone, as its own search arranged it, which needn't be the lowest way. What is added can squeeze the spectators into the rest of a small cell, which can cost more than on a wide face at this coverage. Only a metal atom that is added, bare or in a complex, may bond to spectators, and not if one of its ligands is their like. Any other bond to one counts as another species, and so as another step. Whether such a layer would form, or last at a process's temperature, isn't tested here.", "the_layer_alone_in_rev-vdW-DF2": {"copies_by_their_bonds": {"C to 4 Al and 1 Ta": 7, "C to 3 Al and 1 Ta": 4, "C to 5 Al and 2 Ta": 1, "C to 4 Al and 2 Ta": 1}, "copies_under_a_slab_atom": 6, "it_rebuilds_the_face": "It moves atoms of the slab by up to about 1.7 Å."}, "known_errors": ["Against 9 binding energies of H, O and small molecules on Ru, Rh and Ir, derived from measurements, the mean absolute error was 0.33 eV (29% of the mean size) in rev-vdW-DF2, 0.49 (43%) in r²SCAN+rVV10, 0.33 (29%) in optB88-vdW and 0.29 (25%) in RPBE. In rev-vdW-DF2, all of them were too strong. RPBE's error is mostly that of NH₃ and two alkanes, which it binds too weakly or not at all. In rev-vdW-DF2, 7 differences between them of over 0.2 eV (0.61 on average) were 25% off, and 100% had the right sign. So rev-vdW-DF2 missed our pass mark (0.2 eV and 25%, with differences under 50% off and 85% right in sign). Trends between faces are barely tested. No measured case had a halogen, a precursor or a large ligand, or was on Mo or a compound.", "In all 26 whole reactions that were checked against tabulated enthalpies (of metal halides, carbonyls and RuO₄), all four methods put the way from the gaseous precursor to the film too far uphill, by a mean 1.6 to 1.9 eV a molecule (47% to 57% of the mean size). Their spread doesn't show this error, and how it's shared among the steps is unknown.", "That check is of clean faces. Among spectators only two values were checked, water's binding among O on Ru and CO's barrier to burning among O on Rh (with 0.44 of a layer, against the measured 0.5), and the mean absolute error was 0.18 eV (20% of the mean size) in rev-vdW-DF2, 0.33 (37%) in r²SCAN+rVV10, 0.18 (21%) in optB88-vdW and 0.27 (30%) in RPBE. These are too few for a pass.", "A lower arrangement may exist. A fragment that is no step's reactant has seldom had such a start.", "Of 161 random states and tops on covered faces, a search twice as long from another seed found one lower by over 0.1 eV for 29 (18%), by 1.12 eV at most, and only a higher one for 25. It found one for 1 of the 2 that had none.", "In 14 random cases with no spin in the narrower cells, VASP's r²SCAN+rVV10 gave the saddles' heights over their two ends within 0.008 eV of this program's on average (1.0% of their mean size), and 0.04 eV at worst."], "search": "The learned potential PET-MAD relaxed 124 starts, and then 64 changes to the lowest. Some were set aside, as two spectators came within bonding distance (70 starts); one of the slab's atoms left its site (5 starts); it broke up (1 start). Another learned potential relaxed the lowest again. DFT relaxed 6 of the proposed structures. The given state is from one that was taken from the path of a step.", "reaction": "Ta(solid) + HI(g) → TaI* + 0.5 H2(g)", "its_energy_eV": {"covered": {"rev-vdW-DF2": -2.43, "r²SCAN+rVV10": -2.41, "optB88-vdW": -2.4, "RPBE": -2.03, "range": "0.40 eV, 17% of their mean size (0.03 eV without RPBE)", "signs": "agree"}, "clean": {"rev-vdW-DF2": -0.24, "r²SCAN+rVV10": -0.2, "optB88-vdW": -0.35, "RPBE": -0.07}}, "rise_from_the_clean_face_eV": {"rev-vdW-DF2": -2.19, "r²SCAN+rVV10": -2.21, "optB88-vdW": -2.06, "RPBE": -1.97, "range": "0.24 eV, 11% of their mean size (0.15 eV without RPBE)", "signs": "agree"}, "in_rev-vdW-DF2": {"bonded": "Ta to 4 Al and 1 Ta; I to 1 Al; Ta to a spectator's C (×3)", "bonded_on_the_clean_face": "Ta to 5 Al and 1 Ta", "bonds_to_the_slab_Å": {"Ta1–Al(s)": [2.69, 2.72, 3.03, 3.17], "Ta1–Ta(s)": [3.01], "I2–Al(s)": [2.97]}, "own_bonds_Å": {"Ta1–I2": 2.79}, "bader_charge_e": 0.94, "bader_charges_e": {"Ta1": 1.51, "I2": -0.57}, "work_function_eV": {"the_layer_alone": 4.24, "with_it": 4.3}, "wavenumbers_cm-1": "28 40 104 164 172 194", "to_the_nearest_spectators_Å": ["Ta1–C(l) 2.04", "Ta1–C(l) 2.10", "Ta1–C(l) 2.10"], "structure_Å": "Ta1 0.00 0.00 0.05; I2 -0.30 -2.12 1.84; Ta(s) 2.65 0.69 -1.20; Al(s) -0.22 -0.15 -2.66; Al(s) -0.12 2.57 -0.72; Al(s) -2.62 1.56 -0.80; Al(s) 0.31 -2.84 -0.97; C(l) 1.17 -0.97 -1.31; C(l) 1.41 1.54 0.27; C(l) -1.68 -0.21 -1.20"}, "notes_on_the_results": {"doubts": ["TaI*, with the layer, moves an atom of the slab by about 2.09 Å, so it doesn't simply lie on the face as that was cut."]}, "run_times": ["a search for a fragment's layers with the learned potential PET-MAD (102 atoms): 2,537 s on 16 vCPUs (AMD EPYC).", "anneals by molecular dynamics, and relaxations with a learned potential, and not DFT (97 atoms): 112 s on one shared H100.", "relaxations with a learned potential, and not DFT, 2 runs (97 to 99 atoms): 1 to 2 s each on one shared H100.", "rev-vdW-DF2 relaxation of a slab in our DFT code, 11 runs (97 to 99 atoms): 92 to 391 s each on 16 vCPUs (AMD EPYC, Intel Xeon).", "rev-vdW-DF2 single point on a slab in our DFT code, with a search for lower electronic states, 6 runs (97 to 99 atoms): 27 to 351 s each on 16 vCPUs (AMD EPYC, Intel Xeon).", "a search for a fragment's poses with the learned potential PET-MAD (86 atoms): 118 s on 16 vCPUs (AMD EPYC).", "a search for a fragment's poses among spectators with the learned potential PET-MAD (99 atoms): 1,071 s on 16 vCPUs (Intel Xeon).", "r²SCAN+rVV10 single point on a slab in our DFT code, with a search for lower electronic states, 3 runs (97 to 99 atoms): 217 to 309 s each on 16 vCPUs (AMD EPYC, Intel Xeon).", "optB88-vdW single point on a slab in our DFT code, with a search for lower electronic states, 3 runs (97 to 99 atoms): 45 to 79 s each on 16 vCPUs (AMD EPYC, Intel Xeon).", "RPBE single point on a slab in our DFT code, with a search for lower electronic states, 3 runs (97 to 99 atoms): 43 to 68 s each on 16 vCPUs (AMD EPYC).", "rev-vdW-DF2 force constants of an adsorbate by finite differences in our DFT code (99 atoms): 274 s on 16 vCPUs (Intel Xeon)."]}